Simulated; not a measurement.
{"formula": "Ag2CdSiS4", "space_group": "Pmn2_1", "property": "point defect", "of": {"defect": "Ag on Cd's site"}, "method": {"name": "r²SCAN supercell at one k-point, searched from several starting structures in PBEsol, corrected for its size, and set against HSE06's band edges", "program": "VASP 6.6.1, with our DFT code for the band edges and the permittivity, and pydefect 0.10.1 for the correction", "known_error": "This sort of defect wasn't checked systematically, but donors' levels deeper than 0.1 eV were 0.4 eV from measured ones on average, and anion vacancies' 0.6 eV, and localised holes were up to 0.8 eV too deep; formation energies were 0.5 eV off for Schottky and Frenkel pairs, nearly all in halides, and a like calculation of neutral oxygen vacancies was 0.8 eV off."}, "notes": ["Charges from +3 to −3 were calculated, in a supercell of 48 atoms whose images lie 9.7 Å apart. There, at one mean-value k-point, away from Γ, VASP relaxed 21 defect structures with PBEsol, and then, with r²SCAN, the best at each charge that the defect held. A relaxation stops, often at its first step in the second functional, once it is predicted to gain under 4 meV more in the first or 8 meV in the second, and that gain is counted. One that runs out of steps may have up to 50 meV left. The size correction (after Kumagai and Oba) uses a static permittivity of 8.1 to 9.3 by axis.", "Where Ag has a partly filled d or f shell, its levels are less sure, since r²SCAN misplaces such a shell.", "Only the nearest neighbours are listed, so longer bonds may be left out.", "The remaining notes are on the crystal's structure and ground state.", "r²SCAN puts Cu's and Ag's filled d levels too high, so such a compound's gap is typically 0.6 to 1.1 eV too narrow, and can close."], "caution": "Some of these results are doubtful; see the notes after them.", "values": {"host_band_gap_eV": 2.2, "stable_charges": [0, -1], "further_charges_may_be_stable": true, "transition_levels": [{"charges": "0/-1", "above_valence_band_eV": null, "below_conduction_band_eV": null}], "formation_energy_with_fermi_level_at_valence_band_top_eV": {"+1": 1.3, "0": null, "-1": 0.83}, "formation_energy_with_fermi_level_in_mid_gap_eV": -0.27, "growth_for_these_energies": {"favours_the_defect": "most", "chemical_potentials_from_elements_at_0_K_eV": {"Ag": -0.28, "Cd": -1.78}, "in_equilibrium_with": ["elemental S", "solid SiS₂ from the Materials Project", "solid Ag₁₀Si₃S₁₁ from the Materials Project"]}, "opposite_growth": {"chemical_potentials_from_elements_at_0_K_eV": {"Ag": 0.0, "Cd": -1.0}, "in_equilibrium_with": ["elemental Ag", "solid Cd₂SiS₄ from Alexandria"], "adds_to_formation_energy_eV": 0.5}, "unpaired_electrons": {"0": 1, "-1": 0}}, "structure": {"cell": {"a": 7.649, "b": 7.043, "c": 6.607}, "sites": [["Ag", "4b", 0.2397, 0.1732, 0], ["Cd", "2a", 0, 0.3631, 0.4813], ["Si", "2a", 0, 0.6766, 0.9833], ["S", "2a", 0, 0.3945, 0.8677], ["S", "2a", 0, 0.6814, 0.3056], ["S", "4b", 0.2263, 0.828, 0.8799]], "relaxed_in": "r²SCAN", "starting_structure": "a calculated one from the Materials Cloud three-dimensional crystals database, as copied in the data set Massive Atomic Diversity"}, "ground_state": {"method": "r²SCAN", "program": "our DFT code", "energy_above_hull_meV_per_atom": 0, "magnetic_order": "none"}, "notes_on_the_results": {"notes": ["Aligned by the mean electrostatic potential, HSE06's valence-band top lies 0.50 eV below r²SCAN's, and its conduction-band bottom 0.20 eV above r²SCAN's, whose gap is 1.51 eV with the supercell's settings. Unless it is said below, a deep level stays put while those edges move, so its depth changes by that edge's shift.", "At the level (0/−1) the hole is localised on and around one S (one with 3 Ag and 1 Si neighbours), though it is at the point of spreading. Its energy is taken from the orbital that it empties, in the distorted cell with that orbital filled, since r²SCAN would spread it out, and moves with the valence-band top from r²SCAN to HSE06. In our tests holes that spread this far over their neighbours came out 0.2 to 0.3 eV too deep in a cell of the usual size. It isn't known whether the defect can turn positive, since no starting structure put a second hole into the first one's distortion. It isn't clear whether one of its orbitals shifts with a band edge from r²SCAN to HSE06, which leaves its acceptor level (between 0.14 and 0.52 eV above the valence-band top) unsettled.", "At a charge of −1, it has 4 S at 2.52 to 2.57 Å, where Cd had 4 S at 2.53 to 2.58 Å. At a charge of 0 the defect has the localised hole. 24% of its orbital is on one S, with 22% in all on two Ag and 8% on another S nearby. The first S's bond to Si, of 2.10 Å, lengthens by 0.11 Å, and its 3 bonds to Ag, of 2.52 to 2.55 Å, lengthen by between 0.12 and 0.25 Å.", "At a charge of +1 it or the atoms near it can rearrange, but the best such structure that was found misses being stable by 0.61 eV where it comes nearest: it has 4 S at 2.47 to 2.84 Å, where Cd had 4 S at 2.53 to 2.58 Å, and lies 0.5 Å off the site, and one S atom has moved 1.2 Å towards the defect's site.", "These further numbers aren't settled. The distortion that traps the hole costs 0.40 eV, so that its light would peak at 1.67 eV.", "These numbers aren't settled, and are only for information. With the Fermi level at the valence-band top, the formation energy came out at 1.80 eV at a charge of +2 and 0.69 eV at 0. Counted from the valence-band top, the runs put the level (0/−1) at 0.14 eV.", "With the Fermi level at the valence-band top, the formation energy is 2.65 eV at a charge of +3. By these runs that charge is never stable, and in a larger cell the defect may not keep it.", "With the Fermi level less than 1.38 eV below the conduction-band bottom its energy is below zero, so it would form until it had pushed the Fermi level back."]}, "run_times": {"this_property": ["Our DFT code, r²SCAN single point (16 atoms, 36 k-points): 16 s on 4 vCPUs (AMD EPYC).", "Our DFT code, HSE06 single point (16 atoms, 36 k-points): 73 s on 16 vCPUs (AMD EPYC).", "Our DFT code, r²SCAN single point with band energies (16 atoms, 54 k-points, bands at 4 k-points): 20 s on 4 vCPUs (AMD EPYC).", "Our DFT code, r²SCAN DFPT Γ-point phonons, permittivity and Born charges with their ground state (16 atoms, 48 k-points, further k-points of its own for the field's response): 98 s on 16 vCPUs (AMD EPYC).", "pydefect, finite-size charge corrections, 25 runs: 2 to 3 s each on 4 vCPUs (Intel Xeon), summing to 51 s.", "Its runs, timed or not, include those on the perfect crystal, and any on an element, but not those behind its hull of competing phases."]}}